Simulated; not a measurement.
{"material": "amorphous Zr₉₅La₅ oxide", "family": "amorphous high-κ oxides", "design": {"base": "Zr", "second": "La", "second_percent": 5, "third": null, "third_percent": 0, "fourth": null, "fourth_percent": 0, "nitrogen": 0}, "nominal_atomic_percent": {"La": 1.68, "O": 66.39, "Zr": 31.93}, "method": "One cell of this glass, which learned potentials quenched from the melt and DFT then relaxed. One cell's values scatter about the glass's. Springs kept the hot anions from pairing. So fast a quench leaves more disorder than a real glass has, and the composition may really crystallise or unmix. VASP then calculated the cells in r²SCAN+rVV10 at one k-point, without spin. A cell counts as relaxed if no force is over 0.15 eV/Å. A learned potential proposes how the ions follow a strain or a field, and directions in which it slides are pinned. That can leave one cell's modulus a fifth too high. The moduli are Voigt's averages, an upper bound. Neighbours are counted within 1.32 times the cation's usual distance to its three nearest anions, and their means are over the cations. The mean bond length averages each kind of bond's median. The formation energy is from the elements' crystals and molecules, whose runs had their own cutoff and k-meshes, with no correction. The electrons' responses are plain r²SCAN's. The spectrum is of independent electrons on a finer mesh, with the empty bands raised by HSE06's shift. Tauc's line is fitted where α is 30,000 to 200,000 per cm, and no gap is given where it ends well below the cells' lowest transitions. The index is at 633 nm, from ε∞ in a finite field, with that spectrum's dispersion.", "check_against_measurements": {"summary": "Against measurements on dense films and bulk glasses of oxides and oxynitrides, this method's mean error, and its root-mean-square error in a change, were: density 1% low and 5% (45 cases); Young's modulus 18% low and 21% (29 cases); index 1% high and 3% (34 cases); dielectric constant κ 3% low and 37% (76 cases); Tauc gap 13% low and 23% (31 cases, and 1 with no value). Over amorphous materials of all sorts, they were 1% high and 2% for 50 bond lengths, and 1% high and 13% for 53 coordination numbers. No formation energy or thermal conductivity was compared.", "properties": {"density": {"bar": "met", "least_change_taken_as_resolved": "12%"}, "Young's modulus": {"bar": "missed, with an error in a change of 21% (23% among films), against a bar of 11% and 64% for predicting no change", "least_change_taken_as_resolved": "26%"}, "refractive index": {"bar": "missed, with an error in a change of 4.1% among films, against a bar of 3.5% and 19% for predicting no change", "least_change_taken_as_resolved": "7%"}, "dielectric constant κ": {"bar": "missed, with an error in a change of 37% (45% among films), against a bar of 15% and 90% for predicting no change", "least_change_taken_as_resolved": "57%"}, "Tauc gap": {"bar": "missed, with an error in a change of 23%, against a bar of 9% and 39% for predicting no change", "least_change_taken_as_resolved": "26%"}, "mean bond length": {"bar": "missed, with an error in a change of 2.7% among films, against a bar of 2% and 22% for predicting no change", "least_change_taken_as_resolved": "4%"}, "mean coordination number": {"bar": "missed, with an error in a change of 13% (15% among films), against a bar of 10% and 69% for predicting no change", "least_change_taken_as_resolved": "17%"}}}, "known_limit": "In the comparison with measurements, five of nine films with much La or Zr had a calculated κ of 1.6 to 1.8 times the measured one, though two of LaLuO₃ had a third too little. So a rise in κ that comes from adding either may not be real.", "atoms_in_the_cell": {"La": 2, "O": 67, "Zr": 32}, "density_g_per_cm3": 5.607, "youngs_modulus_gpa": 121.664, "mean_coordination": 6.676, "mean_bond_length_angstrom": 2.153, "formation_energy_ev_per_atom": -3.676, "static_dielectric_constant": 24.965, "refractive_index": 2.197, "tauc_gap_ev": 5.018, "bulk_modulus_gpa": 130.123, "shear_modulus_gpa": 45.256, "electronic_dielectric_constant": 4.659, "hse06_gap_between_levels_at_gamma_ev": 4.674, "failures": [], "structure_from_the_learned_potential": {"cubic_cell_side_angstrom": 10.827, "positions_angstrom": {"La": [[4.082, 0.869, 9.689], [3.339, 4.547, 9.101]], "O": [[9.095, 5.905, 9.885], [9.432, 0.828, 4.103], [2.015, 0.453, 5.412], [3.286, 4.705, 0.763], [3.608, 7.952, 7.4], [0.805, 0.43, 8.998], [0.475, 5.267, 7.904], [8.139, 1.573, 0.868], [2.653, 9.071, 3.174], [3.489, 1.479, 3.219], [0.553, 5.821, 4.011], [2.594, 9.912, 0.04], [10.485, 0.768, 6.424], [6.423, 0.366, 10.181], [0.545, 4.357, 10.223], [1.788, 7.511, 0.775], [1.672, 3.026, 6.129], [2.252, 6.61, 9.292], [7.744, 4.745, 7.863], [9.833, 3.448, 6.795], [2.463, 1.731, 0.761], [7.069, 8.701, 0.385], [8.686, 10.152, 1.949], [7.124, 3.263, 5.13], [4.974, 2.757, 8.364], [4.691, 10.372, 1.804], [2.524, 3.848, 3.465], [7.443, 3.475, 10.056], [2.167, 2.508, 8.951], [0.013, 0.392, 0.564], [7.156, 0.724, 5.367], [8.631, 6.673, 2.954], [5.278, 4.13, 2.767], [0.892, 0.521, 3.111], [8.137, 4.01, 2.699], [4.479, 3.081, 5.492], [4.324, 7.868, 1.265], [5.951, 6.751, 3.004], [10.75, 8.482, 3.554], [3.258, 0.171, 7.599], [9.058, 9.314, 5.403], [2.425, 5.656, 6.147], [6.422, 1.58, 2.673], [9.835, 2.357, 9.372], [7.375, 7.291, 5.441], [6.956, 7.373, 8.521], [4.87, 6.346, 10.189], [6.219, 9.321, 7.131], [5.305, 5.381, 7.939], [10.029, 8.254, 0.333], [0.082, 5.96, 1.576], [4.837, 10.62, 4.88], [8.681, 10.331, 9.17], [10.613, 2.92, 1.583], [4.83, 8.19, 5.184], [6.709, 5.297, 0.777], [7.61, 2.032, 7.518], [10.682, 6.862, 6.255], [1.484, 8.941, 6.07], [5.108, 2.536, 0.499], [3.337, 6.446, 3.299], [9.078, 5.207, 4.871], [6.675, 9.341, 3.198], [4.813, 9.316, 9.498], [5.548, 5.453, 5.471], [10.701, 3.185, 4.26], [0.407, 8.208, 8.863]], "Zr": [[6.97, 9.574, 5.266], [2.635, 10.685, 1.89], [9.805, 1.115, 2.14], [0.097, 10.24, 4.87], [7.946, 1.589, 9.421], [3.437, 8.062, 10.286], [1.532, 7.271, 7.369], [6.126, 3.645, 7.025], [1.517, 1.298, 7.326], [8.561, 8.206, 1.613], [3.652, 4.963, 4.748], [1.727, 2.161, 4.265], [6.912, 5.629, 9.554], [4.755, 8.523, 3.142], [6.701, 10.756, 1.47], [10.079, 4.615, 2.832], [6.891, 3.254, 1.247], [3.441, 9.662, 6.124], [5.652, 7.151, 6.83], [6.769, 9.27, 9.195], [5.507, 1.665, 4.45], [8.83, 2.016, 5.703], [0.305, 4.73, 5.862], [0.735, 2.297, 10.489], [10.529, 9.842, 9.823], [0.349, 6.478, 10.432], [7.129, 5.357, 4.062], [1.469, 7.226, 2.751], [3.681, 3.052, 1.805], [9.445, 7.33, 4.832], [9.67, 4.318, 8.687], [4.868, 5.925, 1.418]]}}, "structure_relaxed_by_dft": {"cubic_cell_side_angstrom": 10.813, "positions_angstrom": {"La": [[4.07, 0.857, 9.684], [3.369, 4.529, 9.127]], "O": [[9.064, 5.92, 9.887], [9.4, 0.802, 4.077], [2.025, 0.454, 5.405], [3.275, 4.702, 0.791], [3.618, 7.946, 7.392], [0.801, 0.426, 8.983], [0.397, 5.33, 7.923], [8.12, 1.564, 0.852], [2.642, 9.059, 3.175], [3.471, 1.474, 3.219], [0.566, 5.784, 4.0], [2.565, 9.892, 0.034], [10.474, 0.778, 6.394], [6.409, 0.364, 10.158], [0.516, 4.329, 10.206], [1.78, 7.499, 0.759], [1.667, 3.034, 6.122], [2.26, 6.578, 9.269], [7.739, 4.762, 7.842], [9.843, 3.428, 6.822], [2.482, 1.735, 0.756], [7.036, 8.671, 0.365], [8.667, 10.124, 1.909], [7.102, 3.264, 5.113], [5.001, 2.727, 8.35], [4.669, 10.38, 1.779], [2.511, 3.844, 3.456], [7.497, 3.498, 10.036], [2.168, 2.51, 8.938], [0.057, 0.374, 0.591], [7.158, 0.733, 5.358], [8.636, 6.637, 2.951], [5.275, 4.137, 2.792], [0.881, 0.518, 3.117], [8.127, 3.993, 2.702], [4.458, 3.076, 5.481], [4.316, 7.869, 1.265], [5.958, 6.757, 2.997], [10.739, 8.461, 3.555], [3.262, 0.189, 7.589], [9.049, 9.306, 5.39], [2.418, 5.642, 6.16], [6.389, 1.59, 2.648], [9.827, 2.32, 9.367], [7.359, 7.29, 5.436], [6.945, 7.369, 8.499], [4.865, 6.346, 10.187], [6.199, 9.322, 7.115], [5.297, 5.365, 7.941], [10.018, 8.227, 0.352], [0.093, 5.927, 1.563], [4.849, 10.602, 4.852], [8.677, 10.321, 9.183], [10.603, 2.909, 1.594], [4.829, 8.179, 5.169], [6.714, 5.305, 0.79], [7.63, 2.053, 7.5], [10.702, 6.877, 6.203], [1.496, 8.942, 6.07], [5.111, 2.586, 0.467], [3.341, 6.444, 3.289], [9.062, 5.194, 4.897], [6.671, 9.33, 3.172], [4.799, 9.307, 9.483], [5.534, 5.451, 5.472], [10.648, 3.159, 4.29], [0.422, 8.201, 8.859]], "Zr": [[6.96, 9.562, 5.246], [2.605, 10.672, 1.886], [9.78, 1.092, 2.127], [0.109, 10.208, 4.857], [7.934, 1.576, 9.396], [3.426, 8.048, 10.268], [1.543, 7.265, 7.354], [6.132, 3.646, 7.023], [1.514, 1.306, 7.321], [8.519, 8.167, 1.598], [3.642, 4.957, 4.745], [1.714, 2.16, 4.269], [6.918, 5.639, 9.554], [4.734, 8.52, 3.14], [6.679, 10.74, 1.457], [10.072, 4.597, 2.831], [6.899, 3.261, 1.236], [3.456, 9.668, 6.115], [5.631, 7.144, 6.824], [6.758, 9.264, 9.17], [5.514, 1.678, 4.445], [8.844, 2.022, 5.668], [0.281, 4.742, 5.884], [0.738, 2.29, 10.481], [10.534, 9.818, 9.835], [0.342, 6.456, 10.398], [7.113, 5.341, 4.059], [1.454, 7.197, 2.735], [3.691, 3.046, 1.819], [9.412, 7.318, 4.825], [9.625, 4.289, 8.699], [4.862, 5.929, 1.428]]}}, "run_times": ["melt and quench on the learned potential PET-MAD-S 1.6 (with VASP's single points, to correct its pressure), 6 runs (99 to 101 atoms): 3,101 to 14,893 s each on 4 vCPUs (AMD EPYC, Intel Xeon).", "r²SCAN+rVV10 relaxation in VASP, 6 runs (99 to 101 atoms): 346 to 1,426 s each on 16 vCPUs (AMD EPYC).", "r²SCAN response to a field in VASP, 4 runs (101 atoms): 1,678 to 3,259 s each on 16 vCPUs (AMD EPYC, Intel Xeon).", "r²SCAN+rVV10 force constants in VASP, 4 runs (101 atoms): 315 to 711 s each on 16 vCPUs (AMD EPYC, Intel Xeon).", "r²SCAN+rVV10 elastic constants in VASP, 6 runs (99 to 101 atoms): 519 to 1,514 s each on 16 vCPUs (AMD EPYC).", "HSE06 levels in VASP, 4 runs (101 atoms): 254 to 460 s each on 16 vCPUs (AMD EPYC, Intel Xeon).", "r²SCAN optical spectrum in VASP, 4 runs (101 atoms): 938 to 1,289 s each on 16 vCPUs (AMD EPYC, Intel Xeon)."]}